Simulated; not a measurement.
{"fragment": "H", "formula": "H", "covered_by": "Me-amd*, 4 in the cell, or 2.4 a nm²", "abbreviations": {"Me-amd": "N,N'-dimethylacetamidinate, C4H9N2"}, "face": "Ru(10-15)", "about": "Part of a network of reactions for the thermal atomic layer deposition of Ru on itself. The slab was cut from the crystal at rev-vdW-DF2's lattice (a = 2.711, c = 4.276 Å), and is 7.2 Å thick, with its lowest 50% of atoms held. It has narrow (0001) terraces, between steps of both close-packed sorts. In rev-vdW-DF2's tests of this slab with Cl, CO and an adatom, a finer k-mesh than the energies' moved an energy of adsorption by up to 0.01 eV (0.6%), a wider cell (where the site was the same) by 0.01 eV (0.6%), and more held layers by 0.13 eV (7.0%), where the percentages are of those energies' mean size.", "method": "Plane-wave PAW DFT in our DFT code. rev-vdW-DF2 made the structures and vibrations, from starts that learned potentials proposed, and r²SCAN+rVV10, optB88-vdW and RPBE are single points on those structures. optB88-vdW is close kin to rev-vdW-DF2, so their agreement shows little. RPBE has no dispersion, so it binds large fragments too weakly, to the slab and to each other. A star marks what is adsorbed. Energies are electronic, with no zero-point energy unless they say so. PET-MAD ran with D3 dispersion. The slab is Ru100, with its lowest 50 atoms held, in a cell of 1.69 nm² by 25 Å, with a dipole correction. Its k-mesh is 2×2 shifted for structures and 2×2 shifted for energies, which are extrapolated from a Gaussian smearing of 0.2 eV. Each energy had a search for lower electronic states. rev-vdW-DF2's also tested for a magnet, and the other methods have spin only where it found one. In a bond or a structure the slab's atoms are marked (s) and the layer's (l), and z is from the slab's highest atom under the layer alone. Atoms count as bonded within 1.22 times the sum of their covalent radii plus 0.1 Å, and hollows of different stacking aren't told apart. Wavenumbers are with the slab held still, so by the reduced mass the stretch of a bond to one of its atoms is too low, by up to about half where that atom is much the lighter. The layer is held still too, so the stretch of a heavy atom's bond to one of its light atoms can be several times too low. The layer's copies are spectators, and whatever the equation names is added to them. Every structure has that same count, which stay whole on the slab but are arranged anew, and its energy is taken against the layer alone, as its own search arranged it, which needn't be the lowest way. What is added can squeeze the spectators into the rest of a small cell, which can cost more than on a wide face at this coverage. Only a metal atom that is added, bare or in a complex, may bond to spectators, and not if one of its ligands is their like. Any other bond to one counts as another species, and so as another step. Whether such a layer would form, or last at a process's temperature, isn't tested here.", "the_layer_alone_in_rev-vdW-DF2": {"copies_by_their_bonds": {"N to 1 Ru (×2)": 4}}, "known_errors": ["Against 9 binding energies of H, O and small molecules on Ru, Rh and Ir, derived from measurements, the mean absolute error was 0.33 eV (29% of the mean size) in rev-vdW-DF2, 0.49 (43%) in r²SCAN+rVV10, 0.33 (29%) in optB88-vdW and 0.29 (25%) in RPBE. In rev-vdW-DF2, all of them were too strong. RPBE's error is mostly that of NH₃ and two alkanes, which it binds too weakly or not at all. In rev-vdW-DF2, 7 differences between them of over 0.2 eV (0.61 on average) were 25% off, and 100% had the right sign. So rev-vdW-DF2 missed our pass mark (0.2 eV and 25%, with differences under 50% off and 85% right in sign). Trends between faces are barely tested. No measured case had a halogen, a precursor or a large ligand, or was on Mo or a compound.", "That check is of clean faces. Among spectators only two values were checked, water's binding among O on Ru and CO's barrier to burning among O on Rh (with 0.44 of a layer, against the measured 0.5), and the mean absolute error was 0.18 eV (20% of the mean size) in rev-vdW-DF2, 0.33 (37%) in r²SCAN+rVV10, 0.18 (21%) in optB88-vdW and 0.27 (30%) in RPBE. These are too few for a pass.", "A lower arrangement may exist. A fragment that is no step's reactant has seldom had such a start.", "Of 161 random states and tops on covered faces, a search twice as long from another seed found one lower by over 0.1 eV for 29 (18%), by 1.12 eV at most, and only a higher one for 25. It found one for 1 of the 2 that had none.", "In 14 random cases with no spin in the narrower cells, VASP's r²SCAN+rVV10 gave the saddles' heights over their two ends within 0.008 eV of this program's on average (1.0% of their mean size), and 0.04 eV at worst."], "search": "The learned potential PET-MAD relaxed 66 starts, and then 32 changes to the lowest. Some were set aside, as a spectator broke up (9 starts); it bonded to a spectator (1 start). Another learned potential relaxed the lowest again. DFT relaxed 4 of the proposed structures.", "reaction": "0.5 H2(g) → H*", "its_energy_eV": {"covered": {"rev-vdW-DF2": -0.59, "r²SCAN+rVV10": -0.68, "optB88-vdW": -0.53, "RPBE": -0.41, "range": "0.27 eV, 49% of their mean size (0.15 eV without RPBE)", "signs": "agree"}, "clean": {"rev-vdW-DF2": -0.64, "r²SCAN+rVV10": -0.76, "optB88-vdW": -0.61, "RPBE": -0.53}}, "rise_from_the_clean_face_eV": {"rev-vdW-DF2": 0.05, "r²SCAN+rVV10": 0.07, "optB88-vdW": 0.08, "RPBE": 0.11, "range": "0.06 eV, of values near zero (0.03 eV without RPBE)", "signs": "agree"}, "in_rev-vdW-DF2": {"bonded": "H to 3 Ru", "bonded_on_the_clean_face": "H to 2 Ru", "bonds_to_the_slab_Å": {"H1–Ru(s)": [1.89, 1.91, 1.92]}, "bader_charge_e": -0.27, "work_function_eV": {"the_layer_alone": 2.95, "with_it": 2.95}, "wavenumbers_cm-1": "720 829 1099", "to_the_nearest_spectators_Å": ["H1–H(l) 2.89", "H1–C(l) 3.07", "H1–N(l) 4.49"], "structure_Å": "H1 0.00 0.00 -0.06; Ru(s) 1.00 0.55 -1.56; Ru(s) -1.64 0.64 -0.81; Ru(s) -0.36 -1.73 -0.80; H(l) -2.00 0.28 2.01; C(l) 2.22 -0.13 2.05; N(l) -3.38 -2.23 1.88"}, "notes": ["Some of the clean face's values are from a cell of another width."], "run_times": ["a search for a fragment's layers with the learned potential PET-MAD (220 atoms): 7,335 s on 16 vCPUs (AMD EPYC).", "anneals by molecular dynamics, and relaxations with a learned potential, and not DFT (160 atoms): 135 s on one shared H100.", "relaxations with a learned potential, and not DFT, 2 runs (160 to 161 atoms): 3 to 4 s each on one shared H100.", "rev-vdW-DF2 relaxation of a slab in our DFT code, 8 runs (160 to 161 atoms): 387 to 1,105 s each on 16 vCPUs (AMD EPYC).", "rev-vdW-DF2 single point on a slab in our DFT code, with a search for lower electronic states, 4 runs (160 to 161 atoms): 194 to 714 s each on 16 vCPUs (AMD EPYC, Intel Xeon).", "a search for a fragment's poses with the learned potential PET-MAD (101 atoms): 103 s on 16 vCPUs (AMD EPYC).", "a search for a fragment's poses among spectators with the learned potential PET-MAD (161 atoms): 1,055 s on 16 vCPUs (Intel Xeon).", "r²SCAN+rVV10 single point on a slab in our DFT code, with a search for lower electronic states, 2 runs (160 to 161 atoms): 316 to 346 s each on 16 vCPUs (AMD EPYC).", "optB88-vdW single point on a slab in our DFT code, with a search for lower electronic states, 2 runs (160 to 161 atoms): 80 to 206 s each on 16 vCPUs (AMD EPYC, Intel Xeon).", "RPBE single point on a slab in our DFT code, with a search for lower electronic states, 2 runs (160 to 161 atoms): 51 to 65 s each on 16 vCPUs (AMD EPYC).", "rev-vdW-DF2 force constants of an adsorbate by finite differences in our DFT code (161 atoms): 452 s on 16 vCPUs (Intel Xeon)."]}